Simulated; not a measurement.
{"formula": "Ti2NiIrCu2Al2", "space_group": "P-4m2", "property": "plasma frequency and Fermi velocity", "method": {"name": "r²SCAN", "program": "The DFT code and BoltzTraP2 26.3.1", "known_error": "In our tests on 28 metals, its plasma frequencies missed the measured ones by 13% in the median and were mostly too high, most of all in the magnets Fe and FeSn, at 1.7 and 2.6 times the measured."}, "notes": ["BoltzTraP2 interpolated the bands from 189 irreducible k-points. The sums over the Fermi surface are at 300 K, without spin–orbit coupling. The plasma frequency is Drude's, unscreened. All electrons are taken to have one mean free path λ, which isn't calculated. Correlations that make electrons heavier are left out."], "values": {"plasma_frequency_eV": 3.18, "rms_fermi_velocity_1e5_m_per_s": 2.84, "resistivity_times_mean_free_path_1e-16_ohm_m2": 14.3, "lowest_plasma_frequency_eV": 3.07, "highest_plasma_frequency_eV": 3.4, "resistivity_times_mean_free_path_along_best_axis_1e-16_ohm_m2": 13.1, "resistivity_times_mean_free_path_along_worst_axis_1e-16_ohm_m2": 15.0}, "structure": {"cell": {"a": 4.228, "c": 6.009}, "sites": [["Ti", "2g", 0, 0.5, 0.2439], ["Ni", "1a", 0, 0, 0], ["Ir", "1c", 0.5, 0.5, 0.5], ["Cu", "1b", 0.5, 0.5, 0], ["Cu", "1d", 0, 0, 0.5], ["Al", "2g", 0, 0.5, 0.7566]], "relaxed_in": "r²SCAN", "starting_structure": "a calculated one from the Open Quantum Materials Database"}, "ground_state": {"method": "r²SCAN", "program": "dft", "energy_above_hull_meV_per_atom": 17, "magnetic_order": "none"}, "notes_on_the_results": {"notes": ["The plasma frequency is 3.07 eV in the ab plane and 3.40 along c, with a root mean square of 3.18. On their own k-mesh, these sums have 0.65 states per eV and atom at the Fermi level.", "The resistivity times λ is 15.0 × 10⁻¹⁶ Ω m² in the ab plane and 13.1 along c, with a harmonic mean of 14.3."]}, "run_times": {"this_property": ["r²SCAN single point with band energies, 2 runs (8 atoms, 392 k-points): 20 s (bands at 75 k-points) and 25 s (bands at 189 k-points) on 4 vCPUs (AMD EPYC).", "r²SCAN single point with band energies (8 atoms, 392 k-points, bands at 320 k-points): 15 s on 16 vCPUs (AMD EPYC).", "BoltzTraP2, band interpolation and Boltzmann transport, 2 runs (8 atoms, 5 bands): 4 s (75 irreducible k-points) and 5 s (189 irreducible k-points) on 4 vCPUs (AMD EPYC).", "Together these used 7.6 vCPU-minutes."]}}